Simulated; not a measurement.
{"material": "amorphous SiO₂/largely crystalline HfO₂ with an oxide layer of 75% Pr and 25% Zr", "family": "dipole layers between amorphous silica and largely crystalline hafnia", "design": {"dopant": "Zr", "codopant": "Pr", "share": 75}, "added_cations_1e14_per_cm2": {"Pr": 5.44, "Zr": 1.81}, "method": "Learned potentials made this structure. NEP89 quenched the two films, and PET-MAD relaxed them, and then, with every mass set to 25 u, melted the middle of the stack at 5000 K, held it at 3200 K for 4.5 ps, cooled it to 1400 K in 9 ps and then to 100 K, and relaxed it. r²SCAN in our DFT code at 500 eV (PAW, Γ point, dipole correction) then relaxed it for up to 12 steps, towards 0.12 eV/Å. Atoms tagged 0 stayed where the potentials put them, and those tagged 2 moved as one body. The undoped stacks' and crystalline oxides' values were calculated beforehand in our DFT code, with the same PAW files. A threshold shift is the vacuum step of a blank, which is the same stack with a layer of HfO₂, less this stack's. The learned potential is poor for open 4f shells, so it melted La in place of Pr, and only the DFT relaxation tells the two apart. There Pr is trivalent, with its 4f electrons held in the core, so their levels are left out of the gap.", "check_against_measurements": "This method missed its check: for six elements, differences between mean shifts were 0.32 V off, where 0.25 was allowed and predicting no change gives 0.44. That supports a large change's direction, and not its size. The other quantities are unchecked. No measured shift was compared for Pr. No measured shift was compared for Zr.", "limits": "There is no silicon channel, gate metal or fixed charge, and the layer was put at the interface by hand. The potentials have no explicit long-range electrostatics. PET-MAD's energies favour large dipoles more than r²SCAN's do, so it probably exaggerates differences between layers. The slab's free faces can set its gap. The melt's height is fixed by an assumed volume for each oxide, which the added thickness mostly repeats.", "note": "This is one small glass. Its step scatters from glass to glass by 0.6 to 1.2 V, depending on the layer, so only the mean of many is a prediction. A state's shares are as our DFT code divides it among the atoms, and another division would give other shares.", "caution": "Some of these results are doubtful; see the notes after them.", "zero_of_the_shifts": "The blank only adds HfO₂ to HfO₂, which should shift nothing, yet its vacuum step lies 0.26 ± 0.05 V from that of the stack with no layer, for an unknown cause. So the zero of these shifts is unsure by about that much, and those from the blank were mostly more negative than the measured ones.", "threshold_shift_of_all_cells_V": {"mean": -0.411, "standard_error": 0.062, "cells": 128, "mean_from_the_stack_with_no_layer": -0.146}, "r2SCAN": {"vacuum_step_hafnia_less_silica_eV": -1.677, "slab_gap_eV": 4.252, "highest_filled_state_shares": {"O": 0.94, "Si": 0.03, "Hf": 0.0, "Zr": 0.0, "Pr": 0.02}, "lowest_empty_state_shares": {"O": 0.41, "Si": 0.0, "Hf": 0.57, "Zr": 0.0, "Pr": 0.01}, "threshold_shift_V": -0.219, "largest_force_left_eV_per_angstrom": 0.081, "dopants": {"Pr": {"effective_coordination_number": 6.01, "oxygen_bond_angstrom": 2.448, "share_of_its_oxygens_on_Si": 0.5, "share_of_its_oxygens_on_Hf": 0.42}, "Zr": {"effective_coordination_number": 4.89, "oxygen_bond_angstrom": 2.071, "share_of_its_oxygens_on_Si": 0.55, "share_of_its_oxygens_on_Hf": 0.27}}, "Si_O_Si_bridges": 41, "oxygens_on_one_Si": 14, "O_O_bonds": 0}, "structure_from_the_learned_potentials": {"cell_angstrom": [10.5, 10.5, 29.0], "elements": "O O O O Si Si O Si Si Si Si O O Si O O O O Si O O O Si O O O Si Si O Si Si Si Si O O O O Si O O O Si O Si O O O O Si O O O O O O Si Si O Si O O O O O Si O O O O Si O O Hf O O O O O O O O O O O O O O Hf O Hf O Hf O O Hf O O O O O Hf Hf O Hf O O O O O Hf O Hf Hf Hf O Hf O Hf O Hf O O O O O O Hf Hf Hf O Hf O O O Hf Hf Hf O O O O Hf Hf O O O Zr Pr Pr O Pr O O Pr O O Zr O O Pr O Pr O O O", "tags": "111001101011111101001001001001000101011101111011100000110100111010100101112111121122211222112212121121212222222112221212121211122212112121121112111111111111111111111", "positions_angstrom": [[1.367, 3.552, 10.748], [10.044, 7.347, 12.443], [3.17, 4.261, 12.417], [1.158, 9.436, 7.166], [10.282, 9.322, 7.972], [6.364, 8.692, 13.664], [6.459, 10.302, 13.586], [3.871, 9.848, 6.48], [1.612, 3.805, 12.33], [7.702, 5.45, 6.431], [3.926, 0.173, 9.336], [4.208, 7.169, 10.579], [1.202, 6.203, 10.698], [9.387, 8.625, 13.168], [9.535, 1.279, 10.705], [5.86, 3.196, 11.794], [6.388, 6.367, 6.232], [3.033, 3.728, 15.021], [8.786, 3.986, 8.824], [4.925, 8.612, 6.31], [10.22, 4.624, 9.11], [4.45, 1.598, 8.801], [5.206, 7.167, 6.993], [0.984, 10.416, 12.002], [5.641, 7.363, 8.558], [8.546, 9.056, 5.392], [4.531, 8.587, 11.289], [4.771, 2.083, 7.288], [7.656, 3.997, 5.697], [1.162, 4.855, 9.77], [1.164, 9.407, 5.554], [3.706, 4.853, 7.888], [9.131, 0.048, 5.795], [4.778, 4.929, 9.097], [3.899, 6.18, 6.952], [7.908, 3.608, 10.158], [9.299, 10.493, 7.424], [3.004, 0.637, 16.322], [1.773, 1.718, 16.034], [7.962, 4.373, 12.663], [9.624, 7.906, 7.511], [10.226, 10.375, 10.939], [1.976, 7.098, 13.274], [7.012, 4.327, 11.374], [4.977, 9.798, 10.242], [0.422, 7.996, 5.146], [2.622, 0.463, 10.214], [6.464, 5.753, 10.798], [5.325, 6.299, 9.775], [3.931, 3.467, 7.056], [6.352, 2.299, 7.156], [4.395, 0.877, 6.245], [0.125, 0.099, 5.088], [2.744, 9.601, 5.295], [0.141, 3.463, 15.551], [1.579, 3.036, 15.003], [9.46, 7.758, 5.876], [9.073, 9.658, 11.938], [7.792, 2.586, 6.502], [8.871, 6.288, 5.656], [0.963, 4.283, 18.276], [7.927, 8.086, 13.689], [5.938, 7.945, 15.027], [8.246, 1.367, 5.513], [2.581, 0.132, 11.802], [8.867, 2.793, 7.714], [1.357, 2.602, 13.415], [2.251, 5.004, 8.587], [7.91, 5.144, 8.037], [0.899, 6.473, 12.29], [3.472, 9.816, 8.068], [10.467, 9.483, 9.585], [2.015, 2.598, 18.616], [0.891, 7.782, 18.096], [1.611, 9.551, 23.909], [3.4, 7.846, 18.444], [9.571, 6.608, 15.404], [7.915, 2.531, 16.566], [5.863, 6.01, 19.991], [6.853, 6.053, 23.912], [3.306, 9.746, 20.176], [2.651, 6.151, 16.521], [1.925, 7.8, 22.092], [9.669, 9.556, 23.859], [9.665, 6.06, 23.866], [3.472, 1.243, 12.548], [0.63, 2.564, 20.089], [5.706, 0.803, 23.48], [4.456, 4.31, 21.899], [8.298, 6.056, 22.39], [6.197, 0.82, 18.122], [4.823, 7.805, 19.799], [4.456, 0.803, 21.894], [7.181, 4.305, 22.096], [7.327, 5.987, 18.545], [7.18, 0.804, 22.096], [3.345, 5.958, 20.198], [4.412, 6.063, 23.857], [8.655, 4.358, 18.382], [3.468, 0.954, 17.926], [5.71, 4.304, 23.484], [4.766, 0.825, 19.726], [7.18, 7.805, 22.098], [4.748, 4.27, 19.783], [1.929, 0.803, 22.092], [9.708, 0.804, 21.906], [9.667, 2.554, 23.861], [6.854, 9.555, 23.912], [1.926, 4.307, 22.086], [3.044, 9.552, 22.376], [4.412, 9.556, 23.849], [10.041, 0.783, 19.856], [2.042, 9.43, 18.58], [0.463, 0.802, 23.487], [9.707, 4.307, 21.907], [5.705, 7.804, 23.484], [0.584, 9.464, 20.016], [0.464, 4.303, 23.487], [8.576, 6.121, 20.239], [0.461, 7.802, 23.49], [0.955, 0.802, 18.318], [1.61, 6.049, 23.91], [8.568, 9.489, 20.192], [1.61, 2.556, 23.903], [8.771, 0.794, 18.322], [3.313, 2.493, 20.177], [7.447, 2.607, 18.537], [3.046, 6.054, 22.378], [8.296, 9.555, 22.388], [4.413, 2.555, 23.848], [10.033, 4.341, 19.823], [6.854, 2.554, 23.908], [8.668, 7.709, 18.085], [7.808, 9.689, 16.45], [8.298, 2.554, 22.386], [9.953, 7.752, 19.727], [3.045, 2.556, 22.374], [5.864, 2.53, 19.994], [8.617, 2.536, 20.245], [9.708, 7.801, 21.906], [0.613, 6.094, 19.982], [2.143, 6.039, 18.49], [7.367, 9.575, 18.52], [4.455, 7.803, 21.896], [7.148, 5.896, 16.422], [2.275, 9.692, 16.452], [7.97, 7.665, 15.891], [4.686, 5.106, 16.119], [1.278, 7.587, 15.359], [4.113, 0.904, 15.257], [7.773, 1.414, 12.108], [0.57, 4.949, 12.854], [5.742, 8.209, 12.269], [6.362, 1.075, 15.572], [6.09, 4.265, 18.155], [8.511, 1.681, 14.186], [4.339, 2.919, 13.245], [3.272, 9.185, 12.088], [5.686, 3.398, 14.676], [8.586, 4.317, 14.894], [3.48, 4.207, 18.184], [9.728, 0.916, 15.963], [6.217, 7.823, 18.245], [10.062, 9.268, 14.49], [5.846, 9.614, 19.985]]}, "structure_after_r2SCAN": {"cell_angstrom": [10.5, 10.5, 29.0], "elements": "O O O O Si Si O Si Si Si Si O O Si O O O O Si O O O Si O O O Si Si O Si Si Si Si O O O O Si O O O Si O Si O O O O Si O O O O O O Si Si O Si O O O O O Si O O O O Si O O Hf O O O O O O O O O O O O O O Hf O Hf O Hf O O Hf O O O O O Hf Hf O Hf O O O O O Hf O Hf Hf Hf O Hf O Hf O Hf O O O O O O Hf Hf Hf O Hf O O O Hf Hf Hf O O O O Hf Hf O O O Zr Pr Pr O Pr O O Pr O O Zr O O Pr O Pr O O O", "tags": "111001101011111101001001001001000101011101111011100000110100111010100101112111121122211222112212121121212222222112221212121211122212112121121112111111111111111111111", "positions_angstrom": [[1.381, 3.611, 10.742], [10.144, 7.539, 12.378], [3.179, 4.282, 12.443], [1.158, 9.436, 7.166], [10.282, 9.322, 7.972], [6.442, 8.968, 13.523], [6.525, 10.563, 13.29], [3.871, 9.848, 6.48], [1.607, 3.881, 12.317], [7.702, 5.45, 6.431], [3.918, 0.178, 9.328], [4.199, 7.175, 10.599], [1.223, 6.263, 10.666], [9.47, 8.811, 13.098], [9.648, 1.411, 10.55], [5.865, 3.24, 11.754], [6.388, 6.367, 6.232], [3.027, 3.624, 14.996], [8.786, 3.986, 8.824], [4.925, 8.612, 6.31], [10.206, 4.65, 9.119], [4.45, 1.598, 8.801], [5.206, 7.167, 6.993], [0.974, 10.492, 11.964], [5.641, 7.363, 8.558], [8.546, 9.056, 5.392], [4.503, 8.607, 11.289], [4.771, 2.083, 7.288], [7.656, 3.997, 5.697], [1.158, 4.899, 9.762], [1.164, 9.407, 5.554], [3.706, 4.853, 7.888], [9.131, 0.048, 5.795], [4.777, 4.944, 9.104], [3.899, 6.18, 6.952], [7.9, 3.636, 10.16], [9.299, 10.493, 7.424], [3.016, 0.573, 16.223], [1.745, 1.571, 15.831], [7.963, 4.372, 12.65], [9.624, 7.906, 7.511], [10.26, 10.49, 10.854], [2.029, 7.122, 13.269], [7.007, 4.383, 11.364], [4.955, 9.795, 10.234], [0.422, 7.996, 5.146], [2.618, 0.507, 10.193], [6.469, 5.809, 10.802], [5.312, 6.32, 9.778], [3.931, 3.467, 7.056], [6.352, 2.299, 7.156], [4.395, 0.877, 6.245], [0.125, 0.099, 5.088], [2.744, 9.601, 5.295], [0.166, 3.437, 15.58], [1.556, 2.978, 14.936], [9.46, 7.758, 5.876], [9.089, 9.847, 11.884], [7.792, 2.586, 6.502], [8.871, 6.288, 5.656], [0.971, 4.287, 18.226], [7.984, 8.308, 13.609], [6.01, 8.479, 14.992], [8.246, 1.367, 5.513], [2.566, 0.174, 11.777], [8.867, 2.793, 7.714], [1.267, 2.659, 13.346], [2.251, 5.004, 8.587], [7.91, 5.144, 8.037], [0.941, 6.566, 12.257], [3.472, 9.816, 8.068], [10.483, 9.5, 9.575], [2.019, 2.602, 18.563], [0.888, 7.796, 18.006], [1.655, 9.569, 23.828], [3.398, 7.848, 18.403], [9.501, 6.686, 15.3], [7.896, 2.556, 16.52], [5.875, 6.05, 19.883], [6.897, 6.071, 23.831], [3.343, 9.763, 20.092], [2.643, 6.14, 16.465], [1.969, 7.819, 22.011], [9.713, 9.574, 23.778], [9.709, 6.078, 23.786], [3.428, 1.277, 12.557], [0.652, 2.576, 20.03], [5.75, 0.821, 23.399], [4.5, 4.328, 21.818], [8.342, 6.074, 22.309], [6.185, 0.838, 18.019], [4.852, 7.856, 19.715], [4.5, 0.821, 21.813], [7.225, 4.323, 22.015], [7.325, 6.027, 18.442], [7.224, 0.822, 22.015], [3.361, 5.942, 20.121], [4.456, 6.081, 23.776], [8.652, 4.402, 18.281], [3.43, 0.936, 17.837], [5.754, 4.323, 23.403], [4.782, 0.842, 19.629], [7.224, 7.823, 22.017], [4.762, 4.289, 19.715], [1.973, 0.821, 22.011], [9.752, 0.822, 21.825], [9.711, 2.572, 23.78], [6.898, 9.573, 23.831], [1.97, 4.325, 22.005], [3.088, 9.57, 22.295], [4.456, 9.574, 23.768], [10.069, 0.801, 19.781], [2.061, 9.438, 18.502], [0.507, 0.821, 23.406], [9.751, 4.325, 21.826], [5.749, 7.822, 23.403], [0.612, 9.479, 19.933], [0.508, 4.322, 23.406], [8.583, 6.146, 20.149], [0.505, 7.82, 23.409], [0.938, 0.824, 18.218], [1.654, 6.067, 23.829], [8.599, 9.505, 20.112], [1.654, 2.574, 23.822], [8.766, 0.852, 18.288], [3.335, 2.5, 20.105], [7.451, 2.625, 18.47], [3.09, 6.072, 22.298], [8.34, 9.573, 22.307], [4.457, 2.573, 23.767], [10.034, 4.363, 19.733], [6.898, 2.572, 23.827], [8.659, 7.724, 17.994], [7.956, 9.777, 16.408], [8.342, 2.572, 22.305], [9.962, 7.768, 19.632], [3.089, 2.574, 22.293], [5.882, 2.543, 19.924], [8.645, 2.59, 20.171], [9.752, 7.819, 21.825], [0.618, 6.119, 19.904], [2.146, 6.054, 18.414], [7.392, 9.627, 18.453], [4.499, 7.821, 21.815], [7.028, 5.984, 16.29], [2.295, 9.626, 16.384], [7.913, 7.76, 15.799], [4.658, 4.938, 16.132], [1.229, 7.593, 15.324], [4.185, 0.843, 15.222], [7.94, 1.644, 12.053], [0.572, 5.048, 12.816], [5.714, 8.268, 12.287], [6.438, 1.038, 15.472], [6.091, 4.288, 18.081], [8.583, 1.797, 14.188], [4.369, 2.913, 13.191], [3.232, 9.217, 12.056], [5.705, 3.344, 14.666], [8.562, 4.291, 14.921], [3.488, 4.177, 18.119], [9.785, 0.939, 15.946], [6.22, 7.896, 18.156], [10.186, 9.416, 14.418], [5.888, 9.66, 19.927]]}, "notes_on_the_results": {"known_limit": "Where our DFT code holds a lanthanide's 4f shell in the core, it uses pslibrary's PAW files with an added f projector. That projector was set by agreement with VASP, so a repeat in VASP isn't wholly independent. "}, "run_times": ["melt and quench of 2 cells with the learned potential PET-MAD, 64 runs (165 atoms): 2,134 to 5,197 s each on 4 vCPUs (AMD EPYC, Intel Xeon).", "r²SCAN relaxation in our DFT code, 128 runs (165 atoms): 143 to 984 s each on 16 vCPUs (AMD EPYC, Intel Xeon).", "HSE06 single point in our DFT code, 4 runs (165 atoms): 661 to 1,002 s each on 16 vCPUs (AMD EPYC, Intel Xeon)."]}